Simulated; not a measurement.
{"pair": "Cu–Xe", "atomic_numbers": [29, 54], "series": ["Short-range repulsion between Cu and another atom", "Short-range repulsion between Xe and another atom"], "about": "The energy of two neutral atoms as they're pushed together, over that of the separate atoms in the same method. It sets how an ion scatters and slows in plasma etching, sputtering and implantation. Each value is that of the lowest electronic state found with the nuclei at rest. A real collision can be too fast to stay in that state, and can eject electrons, and in a solid the neighbours change the last few eV.", "method": "All-electron calculations in PySCF, spin-unrestricted, with scalar relativity (spin-free X2C), Gaussian nuclei, density fitting and no spin–orbit coupling. The basis is Dyall's uncontracted all-electron triple-zeta one, to which we added even-tempered diffuse functions, and d and f functions in its gaps. It has no counterpoise correction. Of the functionals, r²SCAN is the main one, and only ωB97M-V has a term for dispersion.", "search": "At each distance r²SCAN searched the spins and the numbers of filled σ, π, δ and φ orbitals, in the like double-zeta basis, with real orbitals and the symmetry C2v. It moved one electron at a time, tried the neighbouring distances' configurations and orbitals, and tried opposite spins on the two atoms. The other methods ranked up to twelve of its configurations within 2 eV of its lowest, in that basis. Its own lowest few and each of theirs were then run in the triple-zeta basis, where each method gives its lowest. They all start from r²SCAN's orbitals, so they can miss a state that it puts higher or lacks, as where Hartree–Fock would part the two spins further, or slide into another of the same symmetry. No solution's stability was tested, so one may be a saddle point, and too high. For each free atom, up to eight within 2 eV were run in every method. A d-block atom was also run from every high-spin filling of its s and d orbitals, and of their hybrids. Under about 100 eV, Hartree–Fock then made a like search of its own for the pair, and gives the lower of its two results. MP2 and CCSD(T) weren't run on that search's states.", "correlated_methods": "CCSD(T) is unrestricted MP2 in the triple-zeta basis, plus the difference between CCSD(T) and MP2 in the double-zeta one, without its highest empty orbitals. For the pair it's the lowest over the configurations that are lowest in r²SCAN, ωB97M-V or MP2. A run with an amplitude over 0.6 has broken down, and isn't counted, for the pair or for an atom. CCSD(T) also needs the same Hartree–Fock determinant in both bases. So under 100 eV it isn't given where a jump in the difference between their MP2 correlation energies suggests otherwise, as at about 0.2% of points. MP2 and CCSD(T) correlate the outer 35 of the 83 electrons, and are given only at distances where a gap still lies between those and the rest. In MP2 tests of four heavy pairs that freeze shallow shells, that raised the repulsion by up to 4% at 20 to 110 eV, and by up to 16% at a few eV.", "formulas": "ZBL, Kr–C and Molière aren't calculations of this pair. They're the general screened Coulomb formulas that simulators of sputtering and implantation use, with the last two on Firsov's screening length, as in SDTrimSP's manual (Mutzke et al., report IPP 2019-02).", "numerical_checks": "A sample of 89 pairs was searched again, about twice as widely. Atoms with open d shells are the hardest to search, and there is one such atom in 39 of those pairs, and two in 14. Of the sample's 1845 distances, the second search was over 0.05 eV lower at 5 (at worst by 0.08 eV, for Mg–La at 2.2 Å, or 4% of its energy of 2.11 eV), and the first at 4 (at worst by 0.12 eV, for Br–Zr at 2 Å, or 7.1% of its energy of -1.67 eV). At 24 test geometries of 12 pairs, a much finer grid, exact integrals on the same density, and dropping fewer nearly dependent functions each moved r²SCAN's repulsion by at most 0.004 eV, and at most 0.7%.", "lab_check": "This sort of pair hasn't been checked against measurements, which we have only for pairs of noble gases. Pairs of noble gases missed our check against 26 curves of 14 pairs, which were fitted to the scattering of fast beams between 1954 and 1974, and mostly come from one review (Leonas, Sov. Phys. Usp. 15, 266 (1973)). At the middles of those curves, from 0.4 to 78 eV, r²SCAN's closest approach is off by a mean 5.4% (the mark was 5%, the signed mean is +3.7% and the worst 13%), CCSD(T)'s by 5.4% and the ZBL formula's by 9.7%. In its changes between pairs, of a mean 0.61 Å, r²SCAN is off by 21% (the mark was a third), with the right sign in 219 of the 222 over 0.1 Å.", "free_atoms_in_r²SCAN": {"Cu": {"spin": 1, "highest_filled_level_eV": -4.91}, "Xe": {"spin": 0, "highest_filled_level_eV": -8.59}}, "energies_eV": [{"distance_Å": 0.3, "r²SCAN": 9463.1, "LDA": 9438.7, "PBE0": 9457.8, "ωB97M-V": 9463.3, "Hartree–Fock": 9476.0, "MP2": 9475.3, "CCSD(T)": 9474.6, "ZBL": 9755.0, "Kr–C": 9322.7, "Molière": 9855.1}, {"distance_Å": 0.35, "r²SCAN": 6363.5, "LDA": 6342.8, "PBE0": 6359.4, "ωB97M-V": 6364.4, "Hartree–Fock": 6375.4, "ZBL": 6546.8, "Kr–C": 6253.7, "Molière": 6910.3}, {"distance_Å": 0.4, "r²SCAN": 4477.0, "LDA": 4460.5, "PBE0": 4474.6, "ωB97M-V": 4478.7, "Hartree–Fock": 4489.5, "ZBL": 4546.8, "Kr–C": 4330.7, "Molière": 4997.9}, {"distance_Å": 0.45, "r²SCAN": 3168.3, "LDA": 3155.8, "PBE0": 3166.0, "ωB97M-V": 3169.7, "Hartree–Fock": 3175.3, "ZBL": 3245.6, "Kr–C": 3077.0, "Molière": 3695.5}, {"distance_Å": 0.5, "r²SCAN": 2262.0, "LDA": 2252.1, "PBE0": 2260.3, "ωB97M-V": 2263.6, "Hartree–Fock": 2267.0, "MP2": 2267.8, "CCSD(T)": 2266.4, "ZBL": 2369.2, "Kr–C": 2233.4, "Molière": 2777.3}, {"distance_Å": 0.6, "r²SCAN": 1240.4, "LDA": 1233.3, "PBE0": 1239.9, "ωB97M-V": 1242.4, "Hartree–Fock": 1246.5, "ZBL": 1330.1, "Kr–C": 1238.5, "Molière": 1623.5}, {"distance_Å": 0.7, "r²SCAN": 733.2, "LDA": 727.5, "PBE0": 733.2, "ωB97M-V": 735.2, "Hartree–Fock": 740.5, "ZBL": 786.9, "Kr–C": 724.0, "Molière": 979.6}, {"distance_Å": 0.8, "r²SCAN": 443.1, "LDA": 438.7, "PBE0": 443.4, "ωB97M-V": 445.0, "Hartree–Fock": 449.6, "ZBL": 484.1, "Kr–C": 439.9, "Molière": 604.1}, {"distance_Å": 0.9, "r²SCAN": 268.1, "LDA": 264.6, "PBE0": 268.5, "ωB97M-V": 269.7, "Hartree–Fock": 273.3, "MP2": 269.7, "CCSD(T)": 270.2, "ZBL": 307.0, "Kr–C": 275.2, "Molière": 378.6}, {"distance_Å": 1.0, "r²SCAN": 164.2, "LDA": 161.6, "PBE0": 164.7, "ωB97M-V": 165.6, "Hartree–Fock": 168.2, "MP2": 165.2, "CCSD(T)": 165.5, "ZBL": 199.7, "Kr–C": 175.8, "Molière": 240.3}, {"distance_Å": 1.1, "r²SCAN": 102.8, "LDA": 100.7, "PBE0": 103.3, "ωB97M-V": 103.9, "Hartree–Fock": 105.9, "MP2": 103.4, "CCSD(T)": 103.6, "ZBL": 132.7, "Kr–C": 114.2, "Molière": 154.1}, {"distance_Å": 1.2, "r²SCAN": 65.64, "LDA": 63.97, "PBE0": 66.12, "ωB97M-V": 66.65, "Hartree–Fock": 68.36, "MP2": 65.98, "CCSD(T)": 66.22, "ZBL": 89.93, "Kr–C": 75.13, "Molière": 99.61}, {"distance_Å": 1.3, "r²SCAN": 42.53, "LDA": 41.11, "PBE0": 42.99, "ωB97M-V": 43.4, "Hartree–Fock": 45.05, "MP2": 42.65, "CCSD(T)": 42.98, "ZBL": 62.02, "Kr–C": 49.9, "Molière": 64.85}, {"distance_Å": 1.4, "r²SCAN": 27.71, "LDA": 26.49, "PBE0": 28.16, "ωB97M-V": 28.48, "Hartree–Fock": 30.14, "MP2": 27.68, "CCSD(T)": 28.09, "ZBL": 43.47, "Kr–C": 33.4, "Molière": 42.47}, {"distance_Å": 1.5, "r²SCAN": 18.03, "LDA": 16.95, "PBE0": 18.46, "ωB97M-V": 18.7, "Hartree–Fock": 20.38, "MP2": 17.89, "CCSD(T)": 18.37, "ZBL": 30.91, "Kr–C": 22.5, "Molière": 27.95}, {"distance_Å": 1.6, "r²SCAN": 11.63, "LDA": 10.69, "PBE0": 12.05, "ωB97M-V": 12.24, "Hartree–Fock": 13.9, "MP2": 11.45, "CCSD(T)": 11.95, "ZBL": 22.28, "Kr–C": 15.24, "Molière": 18.48}, {"distance_Å": 1.8, "r²SCAN": 4.646, "LDA": 3.921, "PBE0": 5.023, "ωB97M-V": 5.121, "Hartree–Fock": 6.647, "MP2": 4.494, "CCSD(T)": 4.939, "ZBL": 11.99, "Kr–C": 7.08, "Molière": 8.172}, {"distance_Å": 2.0, "r²SCAN": 1.694, "LDA": 1.132, "PBE0": 2.026, "ωB97M-V": 2.066, "Hartree–Fock": 3.383, "MP2": 1.662, "CCSD(T)": 1.971, "ZBL": 6.716, "Kr–C": 3.334, "Molière": 3.658}, {"distance_Å": 2.2, "r²SCAN": 0.516, "LDA": 0.074, "PBE0": 0.798, "ωB97M-V": 0.803, "Hartree–Fock": 1.903, "MP2": 0.596, "CCSD(T)": 0.771, "ZBL": 3.878, "Kr–C": 1.586, "Molière": 1.654}, {"distance_Å": 2.4, "r²SCAN": 0.084, "LDA": -0.266, "PBE0": 0.314, "ωB97M-V": 0.301, "Hartree–Fock": 1.209, "MP2": 0.226, "CCSD(T)": 0.309, "ZBL": 2.293, "Kr–C": 0.761, "Molière": 0.754}, {"distance_Å": 2.6, "r²SCAN": -0.054, "LDA": -0.332, "PBE0": 0.127, "ωB97M-V": 0.103, "Hartree–Fock": 0.858, "MP2": 0.099, "CCSD(T)": 0.134, "ZBL": 1.381, "Kr–C": 0.368, "Molière": 0.346}], "closest_approach": {"about": "The turning point of a head-on collision with that energy in the centre-of-mass frame, by interpolating each method's energies.", "values": [{"energy_eV": 1, "distance_Å": {"r²SCAN": 2.094, "LDA": 2.017, "PBE0": 2.151, "ωB97M-V": 2.154, "Hartree–Fock": 2.504, "MP2": 2.099, "CCSD(T)": 2.144, "ZBL": 2.73, "Kr–C": 2.325, "Molière": 2.328}, "formulas'_errors_in_%_of_r²SCAN's_distance": {"ZBL": 30.4, "Kr–C": 11.1, "Molière": 11.2}, "of_the_methods_but_Hartree–Fock": {"spread_in_%_of_r²SCAN's_distance": 6.6, "against_ZBL": "all stop the atoms closer together"}}, {"energy_eV": 3, "distance_Å": {"r²SCAN": 1.889, "LDA": 1.848, "PBE0": 1.914, "ωB97M-V": 1.919, "Hartree–Fock": 2.039, "MP2": 1.882, "CCSD(T)": 1.909, "ZBL": 2.297, "Kr–C": 2.028, "Molière": 2.05}, "formulas'_errors_in_%_of_r²SCAN's_distance": {"ZBL": 21.6, "Kr–C": 7.3, "Molière": 8.5}, "of_the_methods_but_Hartree–Fock": {"spread_in_%_of_r²SCAN's_distance": 3.7, "against_ZBL": "all stop the atoms closer together"}}, {"energy_eV": 10, "distance_Å": {"r²SCAN": 1.634, "LDA": 1.614, "PBE0": 1.643, "ωB97M-V": 1.647, "Hartree–Fock": 1.687, "MP2": 1.629, "CCSD(T)": 1.641, "ZBL": 1.861, "Kr–C": 1.709, "Molière": 1.75}, "formulas'_errors_in_%_of_r²SCAN's_distance": {"ZBL": 13.9, "Kr–C": 4.6, "Molière": 7.1}, "of_the_methods_but_Hartree–Fock": {"spread_in_%_of_r²SCAN's_distance": 2.0, "against_ZBL": "all stop the atoms closer together"}}, {"energy_eV": 30, "distance_Å": {"r²SCAN": 1.381, "LDA": 1.372, "PBE0": 1.385, "ωB97M-V": 1.388, "Hartree–Fock": 1.401, "MP2": 1.381, "CCSD(T)": 1.385, "ZBL": 1.509, "Kr–C": 1.427, "Molière": 1.483}, "formulas'_errors_in_%_of_r²SCAN's_distance": {"ZBL": 9.2, "Kr–C": 3.3, "Molière": 7.4}, "of_the_methods_but_Hartree–Fock": {"spread_in_%_of_r²SCAN's_distance": 1.1, "against_ZBL": "all stop the atoms closer together"}}, {"energy_eV": 100, "distance_Å": {"r²SCAN": 1.106, "LDA": 1.101, "PBE0": 1.107, "ωB97M-V": 1.109, "Hartree–Fock": 1.113, "MP2": 1.107, "CCSD(T)": 1.108, "ZBL": 1.172, "Kr–C": 1.131, "Molière": 1.199}, "formulas'_errors_in_%_of_r²SCAN's_distance": {"ZBL": 6.0, "Kr–C": 2.3, "Molière": 8.4}, "of_the_methods_but_Hartree–Fock": {"spread_in_%_of_r²SCAN's_distance": 0.6, "against_ZBL": "all stop the atoms closer together"}}, {"energy_eV": 300, "distance_Å": {"r²SCAN": 0.877, "LDA": 0.875, "PBE0": 0.878, "ωB97M-V": 0.879, "Hartree–Fock": 0.881, "ZBL": 0.905, "Kr–C": 0.881, "Molière": 0.951}, "formulas'_errors_in_%_of_r²SCAN's_distance": {"ZBL": 3.2, "Kr–C": 0.4, "Molière": 8.4}, "of_the_methods_but_Hartree–Fock": {"spread_in_%_of_r²SCAN's_distance": 0.4, "against_ZBL": "all stop the atoms closer together"}}, {"energy_eV": 1000, "distance_Å": {"r²SCAN": 0.64, "LDA": 0.639, "PBE0": 0.64, "ωB97M-V": 0.64, "Hartree–Fock": 0.641, "ZBL": 0.653, "Kr–C": 0.639, "Molière": 0.696}, "formulas'_errors_in_%_of_r²SCAN's_distance": {"ZBL": 2.1, "Kr–C": -0.2, "Molière": 8.7}, "of_the_methods_but_Hartree–Fock": {"spread_in_%_of_r²SCAN's_distance": 0.3, "against_ZBL": "all stop the atoms closer together"}}, {"energy_eV": 3000, "distance_Å": {"r²SCAN": 0.458, "LDA": 0.4574, "PBE0": 0.4579, "ωB97M-V": 0.4581, "Hartree–Fock": 0.4583, "ZBL": 0.4622, "Kr–C": 0.4538, "Molière": 0.4863}, "formulas'_errors_in_%_of_r²SCAN's_distance": {"ZBL": 0.9, "Kr–C": -0.9, "Molière": 6.2}, "of_the_methods_but_Hartree–Fock": {"spread_in_%_of_r²SCAN's_distance": 0.1, "against_ZBL": "all stop the atoms closer together"}}]}, "momentum_transfer_cross_section": {"about": "The classical scattering integral of 1 − cos θ over the impact area, at that energy in the centre-of-mass frame, by our own quadrature. A calculated curve counts only where it's positive, so the pair's attraction is left out. The nuclear stopping is the energy that the moving atom loses to one at rest, integrated over the impact area, and so is that area times half its loss in a head-on collision. It's for the elements' mean masses, and leaves out electronic stopping.", "values": [{"energy_eV": 100, "area_Å²": {"r²SCAN": 4.41, "LDA": 4.38, "PBE0": 4.42, "ωB97M-V": 4.43, "MP2": 4.42, "CCSD(T)": 4.42, "ZBL": 5.02, "Kr–C": 4.64, "Molière": 5.14}, "formulas'_errors_in_%_of_r²SCAN's_area": {"ZBL": 13.9, "Kr–C": 5.1, "Molière": 16.4}, "nuclear_stopping": {"Cu on Xe": {"energy_in_the_laboratory_eV": 148, "eV_Å²": {"r²SCAN": 288.0, "ZBL": 328.0}}, "Xe on Cu": {"energy_in_the_laboratory_eV": 307, "eV_Å²": {"r²SCAN": 595.0, "ZBL": 677.0}}}}, {"energy_eV": 300, "area_Å²": {"r²SCAN": 2.83, "LDA": 2.81, "PBE0": 2.83, "ωB97M-V": 2.84, "ZBL": 3.07, "Kr–C": 2.9, "Molière": 3.33}, "formulas'_errors_in_%_of_r²SCAN's_area": {"ZBL": 8.4, "Kr–C": 2.5, "Molière": 17.7}, "nuclear_stopping": {"Cu on Xe": {"energy_in_the_laboratory_eV": 445, "eV_Å²": {"r²SCAN": 554.0, "ZBL": 600.0}}, "Xe on Cu": {"energy_in_the_laboratory_eV": 920, "eV_Å²": {"r²SCAN": 1140.0, "ZBL": 1240.0}}}}, {"energy_eV": 1000, "area_Å²": {"r²SCAN": 1.59, "LDA": 1.59, "PBE0": 1.59, "ωB97M-V": 1.59, "ZBL": 1.66, "Kr–C": 1.58, "Molière": 1.87}, "formulas'_errors_in_%_of_r²SCAN's_area": {"ZBL": 4.1, "Kr–C": -0.6, "Molière": 17.7}, "nuclear_stopping": {"Cu on Xe": {"energy_in_the_laboratory_eV": 1484, "eV_Å²": {"r²SCAN": 1040.0, "ZBL": 1080.0}}, "Xe on Cu": {"energy_in_the_laboratory_eV": 3066, "eV_Å²": {"r²SCAN": 2150.0, "ZBL": 2230.0}}}}, {"energy_eV": 3000, "area_Å²": {"r²SCAN": 0.839, "LDA": 0.837, "PBE0": 0.839, "ωB97M-V": 0.839, "ZBL": 0.865, "Kr–C": 0.832, "Molière": 0.977}, "formulas'_errors_in_%_of_r²SCAN's_area": {"ZBL": 3.1, "Kr–C": -0.8, "Molière": 16.5}, "nuclear_stopping": {"Cu on Xe": {"energy_in_the_laboratory_eV": 4452, "eV_Å²": {"r²SCAN": 1640.0, "ZBL": 1690.0}}, "Xe on Cu": {"energy_in_the_laboratory_eV": 9198, "eV_Å²": {"r²SCAN": 3390.0, "ZBL": 3500.0}}}}]}, "electronic_states": {"about": "In r²SCAN. The screening is the energy as a share of the bare nuclei's repulsion. The spin is the excess of electrons with one spin over those with the other, or 2S. Where S² is well over S(S + 1), the determinant mixes several spin states, and its spin needn't be the true ground state's. Other methods' spins are given where their lowest configuration's differs. A dipole is positive if the second atom's end is. The next configuration's energy is over the lowest's, and is given only where one that was run lies within 1 eV. It has to differ in its numbers of σ, π, δ or φ electrons, or of doubly filled orbitals.", "values": [{"distance_Å": 0.3, "screening": 0.126, "electrons": "31 σ, 36 π, 12 δ, 4 φ", "spin": 1, "S²": 0.76, "highest_filled_level_eV": -3.16, "dipole_D": -1.5, "starts_tried": 10}, {"distance_Å": 0.35, "screening": 0.0988, "electrons": "31 σ, 36 π, 12 δ, 4 φ", "spin": 1, "S²": 0.75, "highest_filled_level_eV": -3.33, "dipole_D": 0.45, "starts_tried": 17}, {"distance_Å": 0.4, "screening": 0.0794, "electrons": "32 σ, 36 π, 12 δ, 3 φ", "spin": 1, "S²": 0.75, "highest_filled_level_eV": -1.84, "dipole_D": -1.07, "spin_in_other_methods": {"Hartree–Fock": 3}, "starts_tried": 24}, {"distance_Å": 0.45, "screening": 0.0632, "electrons": "32 σ, 36 π, 14 δ, 1 φ", "spin": 3, "S²": 3.76, "highest_filled_level_eV": -2.44, "dipole_D": 0.27, "next_configuration_eV": 0.52, "starts_tried": 26}, {"distance_Å": 0.5, "screening": 0.0502, "electrons": "33 σ, 36 π, 14 δ", "spin": 3, "S²": 3.75, "highest_filled_level_eV": -3.51, "dipole_D": -0.36, "next_configuration_eV": 0.76, "starts_tried": 24}, {"distance_Å": 0.6, "screening": 0.033, "electrons": "34 σ, 36 π, 13 δ", "spin": 1, "S²": 0.75, "highest_filled_level_eV": -2.81, "dipole_D": -2.2, "next_configuration_eV": 0.63, "starts_tried": 18}, {"distance_Å": 0.7, "screening": 0.0228, "electrons": "35 σ, 36 π, 12 δ", "spin": 1, "S²": 0.75, "highest_filled_level_eV": -1.99, "dipole_D": 1.89, "next_configuration_eV": 0.19, "starts_tried": 21}, {"distance_Å": 0.8, "screening": 0.0157, "electrons": "35 σ, 36 π, 12 δ", "spin": 1, "S²": 0.76, "highest_filled_level_eV": -2.0, "dipole_D": 0.68, "next_configuration_eV": 0.94, "starts_tried": 9}, {"distance_Å": 0.9, "screening": 0.0107, "electrons": "35 σ, 36 π, 12 δ", "spin": 1, "S²": 0.75, "highest_filled_level_eV": -2.26, "dipole_D": 0.93, "starts_tried": 8}, {"distance_Å": 1.0, "screening": 0.00728, "electrons": "35 σ, 36 π, 12 δ", "spin": 1, "S²": 0.75, "highest_filled_level_eV": -2.56, "dipole_D": 1.76, "starts_tried": 8}, {"distance_Å": 1.1, "screening": 0.00501, "electrons": "35 σ, 36 π, 12 δ", "spin": 1, "S²": 0.75, "highest_filled_level_eV": -2.85, "dipole_D": 2.28, "starts_tried": 6}, {"distance_Å": 1.2, "screening": 0.00349, "electrons": "35 σ, 36 π, 12 δ", "spin": 1, "S²": 0.75, "highest_filled_level_eV": -3.09, "dipole_D": 2.52, "starts_tried": 6}, {"distance_Å": 1.3, "screening": 0.00245, "electrons": "35 σ, 36 π, 12 δ", "spin": 1, "S²": 0.75, "highest_filled_level_eV": -3.25, "dipole_D": 2.65, "starts_tried": 6}, {"distance_Å": 1.4, "screening": 0.00172, "electrons": "35 σ, 36 π, 12 δ", "spin": 1, "S²": 0.75, "highest_filled_level_eV": -3.37, "dipole_D": 2.75, "starts_tried": 6}, {"distance_Å": 1.5, "screening": 0.0012, "electrons": "35 σ, 36 π, 12 δ", "spin": 1, "S²": 0.75, "highest_filled_level_eV": -3.45, "dipole_D": 2.85, "starts_tried": 6}, {"distance_Å": 1.6, "screening": 0.000825, "electrons": "35 σ, 36 π, 12 δ", "spin": 1, "S²": 0.75, "highest_filled_level_eV": -3.51, "dipole_D": 2.95, "starts_tried": 6}, {"distance_Å": 1.8, "screening": 0.000371, "electrons": "35 σ, 36 π, 12 δ", "spin": 1, "S²": 0.75, "highest_filled_level_eV": -3.62, "dipole_D": 3.12, "starts_tried": 6}, {"distance_Å": 2.0, "screening": 0.00015, "electrons": "35 σ, 36 π, 12 δ", "spin": 1, "S²": 0.76, "highest_filled_level_eV": -3.74, "dipole_D": 3.18, "starts_tried": 6}, {"distance_Å": 2.2, "screening": 5.03e-05, "electrons": "35 σ, 36 π, 12 δ", "spin": 1, "S²": 0.76, "highest_filled_level_eV": -3.91, "dipole_D": 3.07, "starts_tried": 9}, {"distance_Å": 2.4, "screening": 8.95e-06, "electrons": "35 σ, 36 π, 12 δ", "spin": 1, "S²": 0.76, "highest_filled_level_eV": -4.11, "dipole_D": 2.81, "starts_tried": 9}, {"distance_Å": 2.6, "screening": -6.19e-06, "electrons": "35 σ, 36 π, 12 δ", "spin": 1, "S²": 0.75, "highest_filled_level_eV": -4.32, "dipole_D": 2.44, "starts_tried": 9}]}, "convergence_with_the_basis": [{"distance_Å": 0.45, "r²SCAN_eV": {"double_zeta": 3223.3, "triple_zeta": 3168.3, "quadruple_zeta": 3156.0}, "triple_over_quadruple_in_%": 0.4}, {"distance_Å": 0.9, "r²SCAN_eV": {"double_zeta": 272.1, "triple_zeta": 268.1, "quadruple_zeta": 267.6}, "triple_over_quadruple_in_%": 0.2}, {"distance_Å": 1.4, "r²SCAN_eV": {"double_zeta": 28.29, "triple_zeta": 27.71, "quadruple_zeta": 27.57}, "triple_over_quadruple_in_%": 0.5}, {"distance_Å": 1.8, "r²SCAN_eV": {"double_zeta": 4.817, "triple_zeta": 4.646, "quadruple_zeta": 4.587}, "triple_over_quadruple_in_%": 1.3}], "against_VASP": {"about": "How close VASP's PAW files can come. These are other runs than those above: r²SCAN without spin and with Fermi smearing of 0.3 eV, for the pair and its atoms, so that both codes treat spin and occupations alike. The values are free energies. VASP had its PBE-made files, a cubic box of 11 Å and the stated cutoff. Its error is against PySCF with all electrons, and includes those of its frozen cores, its overlapping spheres, its cutoff and its box, and that of PySCF's basis. The box's reached 3.5% in tests with Cs, at 3 eV. VASP's error is given as a percentage only where the all-electron repulsion is over 3 eV. A null is a run that didn't converge or finish, as VASP's may not where its spheres overlap far.", "values": [{"distance_Å": 1.0, "all_electrons_eV": 164.2, "VASP_eV": {"Cu and Xe at 400 eV": 239.3, "Cu_pv and Xe at 400 eV": 302.0, "Cu_sv_GW and Xe_sv_GW at 900 eV": 191.9}, "error_in_%": {"Cu and Xe at 400 eV": 45.7, "Cu_pv and Xe at 400 eV": 83.9, "Cu_sv_GW and Xe_sv_GW at 900 eV": 16.9}}, {"distance_Å": 1.1, "all_electrons_eV": 102.8, "VASP_eV": {"Cu and Xe at 400 eV": 156.1, "Cu_pv and Xe at 400 eV": 186.1, "Cu_sv_GW and Xe_sv_GW at 900 eV": 116.9}, "error_in_%": {"Cu and Xe at 400 eV": 51.8, "Cu_pv and Xe at 400 eV": 81.0, "Cu_sv_GW and Xe_sv_GW at 900 eV": 13.7}}, {"distance_Å": 1.2, "all_electrons_eV": 65.74, "VASP_eV": {"Cu and Xe at 400 eV": 99.49, "Cu_pv and Xe at 400 eV": 112.2, "Cu_sv_GW and Xe_sv_GW at 900 eV": 72.83}, "error_in_%": {"Cu and Xe at 400 eV": 51.3, "Cu_pv and Xe at 400 eV": 70.7, "Cu_sv_GW and Xe_sv_GW at 900 eV": 10.8}}, {"distance_Å": 1.3, "all_electrons_eV": 42.66, "VASP_eV": {"Cu and Xe at 400 eV": 62.27, "Cu_pv and Xe at 400 eV": 66.82, "Cu_sv_GW and Xe_sv_GW at 900 eV": 45.63}, "error_in_%": {"Cu and Xe at 400 eV": 46.0, "Cu_pv and Xe at 400 eV": 56.6, "Cu_sv_GW and Xe_sv_GW at 900 eV": 7.0}}, {"distance_Å": 1.4, "all_electrons_eV": 27.87, "VASP_eV": {"Cu and Xe at 400 eV": 38.59, "Cu_pv and Xe at 400 eV": 39.78, "Cu_sv_GW and Xe_sv_GW at 900 eV": 28.83}, "error_in_%": {"Cu and Xe at 400 eV": 38.5, "Cu_pv and Xe at 400 eV": 42.7, "Cu_sv_GW and Xe_sv_GW at 900 eV": 3.5}}, {"distance_Å": 1.5, "all_electrons_eV": 18.19, "VASP_eV": {"Cu and Xe at 400 eV": 23.88, "Cu_pv and Xe at 400 eV": 24.05, "Cu_sv_GW and Xe_sv_GW at 900 eV": 18.41}, "error_in_%": {"Cu and Xe at 400 eV": 31.3, "Cu_pv and Xe at 400 eV": 32.2, "Cu_sv_GW and Xe_sv_GW at 900 eV": 1.2}}, {"distance_Å": 1.6, "all_electrons_eV": 11.81, "VASP_eV": {"Cu and Xe at 400 eV": 14.85, "Cu_pv and Xe at 400 eV": 14.85, "Cu_sv_GW and Xe_sv_GW at 900 eV": 11.8}, "error_in_%": {"Cu and Xe at 400 eV": 25.8, "Cu_pv and Xe at 400 eV": 25.8, "Cu_sv_GW and Xe_sv_GW at 900 eV": 0.0}}, {"distance_Å": 1.8, "all_electrons_eV": 4.813, "VASP_eV": {"Cu and Xe at 400 eV": 5.832, "Cu_pv and Xe at 400 eV": 5.841, "Cu_sv_GW and Xe_sv_GW at 900 eV": 4.747}, "error_in_%": {"Cu and Xe at 400 eV": 21.2, "Cu_pv and Xe at 400 eV": 21.4, "Cu_sv_GW and Xe_sv_GW at 900 eV": -1.4}}, {"distance_Å": 2.0, "all_electrons_eV": 1.842, "VASP_eV": {"Cu and Xe at 400 eV": 2.247, "Cu_pv and Xe at 400 eV": 2.246, "Cu_sv_GW and Xe_sv_GW at 900 eV": 1.789}}, {"distance_Å": 2.2, "all_electrons_eV": 0.639, "VASP_eV": {"Cu and Xe at 400 eV": 0.815, "Cu_pv and Xe at 400 eV": 0.812, "Cu_sv_GW and Xe_sv_GW at 900 eV": 0.603}}]}, "run_times": ["a free atom's levels in PySCF, in r²SCAN and then Hartree–Fock, to choose its frozen core, 2 runs (1 atoms): 3 to 4 s each on 16 vCPUs (AMD EPYC).", "all-electron runs of a free atom in PySCF: a search of its configurations in r²SCAN, and then LDA, PBE0, ωB97M-V, Hartree–Fock, MP2 and CCSD(T), 2 runs (1 atoms): 24 to 33 s each on 16 vCPUs (AMD EPYC).", "all-electron runs of the pair at each distance in PySCF: a search of its configurations in r²SCAN, and then LDA, PBE0, ωB97M-V, Hartree–Fock, MP2 and CCSD(T) (2 atoms): 4,238 s on 32 vCPUs (AMD EPYC).", "a search of the pair's configurations, in all-electron Hartree–Fock in PySCF (2 atoms): 2,090 s on 16 vCPUs (AMD EPYC).", "all-electron runs of a free atom in PySCF, from each high-spin filling of its s and d orbitals: r²SCAN, LDA, PBE0, ωB97M-V, Hartree–Fock, MP2 and CCSD(T) (1 atoms): 30 s on 16 vCPUs (AMD EPYC).", "all-electron r²SCAN single points without spin in PySCF, of the pair and its atoms (2 atoms): 131 s on 16 vCPUs (AMD EPYC)."]}